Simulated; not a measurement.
{"formula": "Ba2SnSbAs", "space_group": "P2_1/m", "property": "relaxed structure and formation energy", "method": {"name": "r²SCAN+rVV10", "program": "dft", "known_error": "On compounds with a large volume per atom in our tests, it missed measured formation enthalpies by 0.06 eV per atom and volumes by 1.7% on average. Its competing phases and elements may have used one too. Put on one zero, their energies agreed within 0.13 meV per atom in nine of ten, but about one magnetic run in fifty ended in another state."}, "notes": ["A learned potential took the relaxation's first steps, and DFT finished it. No distortion of lower symmetry was looked for, except any that an order of spins or orbitals brings, so the crystal may be unstable against one.", "The values with spin–orbit coupling rest on a further run, with no atom moved. All the others leave it out.", "The hull is built from a list of measured and predicted phases of these elements, in the same method. Most of those were relaxed by a learned potential and then loosely by DFT, which in a few left the potential's cell as it was.", "A label such as Ba1 counts that element's sites, in the structure's order.", "Our list of phases has no other structure of this formula, so none was compared."], "caution": "Some of these results are doubtful; see the notes after them.", "values": {"formation_energy_eV_per_atom": -1.002, "energy_above_hull_meV_per_atom": 58, "cohesive_energy_eV_per_atom": 3.76, "band_gap_eV": 0.09, "gap_is_direct": false, "least_direct_gap_eV": 0.57, "density_g_per_cm3": 5.11, "volume_Å3_per_atom": 38.33, "magnetic_order": "none", "formation_energy_with_spin_orbit_eV_per_atom": -1.003, "band_gap_with_spin_orbit_eV": 0.07, "least_direct_gap_with_spin_orbit_eV": 0.55, "dimensions_of_bonding": 3, "is_polar": false, "nearest_neighbours_Å": {"Sn–As": 2.68, "Sn–Sb": 2.92, "Ba–As": 3.11}, "neighbours": {"Ba1": "2 As at 3.24 Å and 4 Sb (2 at 3.55, 1 at 3.72 and 1 at 3.80 Å)", "Ba2": "3 As (1 at 3.11 and 2 at 3.27 Å) [BaAs₃, with angles of 90 and 96°]", "Sn": "1 As at 2.68 Å and 2 Sb at 2.92 Å", "Sb": "2 Sn at 2.92 Å (105° apart) and 4 Ba (2 at 3.55, 1 at 3.72 and 1 at 3.80 Å) [1 more Ba at 4.48 Å]", "As": "1 Sn at 2.68 Å and 5 Ba (1 at 3.11, 2 at 3.24 and 2 at 3.27 Å) [AsSnBa₅ octahedron, angles 73 to 111°]"}, "shortest_distances_of_other_pairs_Å": {"Ba–Sn": 3.56}, "lowest_mixture_of_other_formulas": [{"formula": "Ba3Sn2As4", "space_group": "P2_1/c", "share_of_atoms": 0.45, "formation_energy_eV_per_atom": -1.022, "structure_is_from": "the Materials Project"}, {"formula": "Ba5Sb4", "space_group": "Cmce", "share_of_atoms": 0.257, "formation_energy_eV_per_atom": -1.316, "structure_is_from": "the Materials Project"}, {"formula": "Ba5Sn2Sb6", "space_group": "Pbam", "share_of_atoms": 0.186, "formation_energy_eV_per_atom": -0.99, "structure_is_by_analogy": true}, {"formula": "BaSn2", "space_group": "P-3m1", "share_of_atoms": 0.107, "formation_energy_eV_per_atom": -0.726, "structure_is_from": "the Materials Project"}], "energy_above_that_mixture_meV_per_atom": 58}, "structure": {"cell": {"a": 7.517, "b": 4.628, "c": 11.567, "beta": 107.7}, "sites": [["Ba", "2e", 0.1732, 0.25, 0.3837], ["Ba", "2e", 0.7651, 0.25, 0.0085], ["Sn", "2e", 0.315, 0.25, 0.7782], ["Sb", "2e", 0.6734, 0.25, 0.3732], ["As", "2e", 0.9818, 0.25, 0.8183]], "relaxed_in": "r²SCAN+rVV10", "before_relaxation": {"source": "a calculated one from the Alexandria database", "space_group": "P2_1/m", "cell": {"a": 7.633, "b": 4.715, "c": 11.651, "beta": 107.99}, "sites": [["Ba", "2e", 0.1692, 0.25, 0.3838], ["Ba", "2e", 0.7665, 0.25, 0.0087], ["Sn", "2e", 0.3154, 0.25, 0.7785], ["Sb", "2e", 0.67, 0.25, 0.3719], ["As", "2e", 0.983, 0.25, 0.8182]]}}, "notes_on_the_results": {"notes": ["With a gap as narrow as this crystal's, r²SCAN+rVV10 can put the wrong valley lowest, as it does in Ge.", "Through its 2 As, Ba1 shares an edge with 1 Ba, and corners with 6 Ba (Ba–As–Ba 91 to 164°). Through its 3 As, Ba2 shares edges with 3 Ba, and corners with 6 Ba (Ba–As–Ba 90 to 164°). That count leaves out Sn and Sb.", "The formation energy is relative to bcc Ba, grey Sn, rhombohedral Sb and grey As.", "No moments survive from a start with parallel spins.", "The band gap is indirect, from the zone-boundary point k = (0, 0, 0.5) to the zone-boundary point k = (0.5, 0, 0). The least direct gap lies at the zone-boundary point k = (0.5, 0, 0). Here k is in the reciprocal axes of the conventional cell.", "In r²SCAN+rVV10, a gap as narrow as this crystal's is often half the real one, or less."]}, "run_times": {"relaxation_and_ground_state": ["The learned potential PET-MAD, first guess at the structure, which DFT may not use (10 atoms): 9 s on 4 vCPUs (Intel Xeon).", "r²SCAN+rVV10 single point, 2 runs (10 atoms): 12 s (36 k-points) and 19 s (24 k-points, spin-polarised) on 4 vCPUs (AMD EPYC).", "r²SCAN+rVV10 relaxation, 3 runs (10 atoms): from 17 s (96 k-points, 2 steps) to 21 s (50 k-points, 10 steps) on 16 vCPUs (AMD EPYC), summing to 58 s.", "r²SCAN+rVV10 single point with band energies (10 atoms, 60 k-points, bands at 94 k-points): 17 s on 16 vCPUs (AMD EPYC).", "r²SCAN+rVV10 single point with band energies (10 atoms, 60 k-points, bands at 10 k-points): 17 s on 4 vCPUs (AMD EPYC).", "r²SCAN+rVV10+SOC single point with band energies (10 atoms, 36 k-points, bands at 12 k-points): 16 s on 16 vCPUs (AMD EPYC).", "Together these used 28 vCPU-minutes."]}}